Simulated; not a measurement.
{"formula": "BaLaMgRuO6", "space_group": "I-4", "property": "infrared spectrum", "method": {"name": "r²SCAN, from the harmonic vibrations at Γ and the Born charges, with those charges from Berry phases, and with the electronic permittivity in HSE06", "program": "dft", "known_error": "In our tests of r²SCAN on 200 measured infrared and Raman lines of 41 crystals, half of the frequencies were within 1.6% and nine in ten within 7%, soft ones worst, but no intensity was compared with a measurement; none of those tests was on a magnet."}, "notes": ["In our tests HSE06's electronic permittivity was 5% below the measured one in MnO, and 7 to 25% below PBEsol+U's in four oxides.", "By symmetry, the optical modes are 4A, seen in Raman spectra alone; and 7B + 8E, seen in both Raman and infrared spectra.", "Only a few kinds of bond are examined in naming a mode's motion, so it may also stretch others.", "An imaginary frequency means that in r²SCAN the crystal would distort along that vibration.", "The magnetic order has less symmetry than the atoms, and the modes are averaged over its domains, so any splitting that it causes is left out.", "The lines are at their harmonic, transverse frequencies, and a negative one is imaginary. Stability away from Γ wasn't calculated. Intensities are areas, averaged over directions and for a mole of the formula as it's written. A relative one has the largest as 100, and is null where symmetry forbids the line. Brackets give the direction of the field that is absorbed. Only the main shares of the kinetic energy are given.", "The remaining notes are on the crystal's structure and ground state.", "r²SCAN can choose the wrong magnetic order, or give one to a crystal that really has none."], "caution": "Some of these results are doubtful; see the notes after them.", "structure": {"cell": {"a": 5.605, "c": 8.063}, "sites": [["Ba", "2a", 0, 0, 0], ["La", "2b", 0, 0, 0.5], ["Mg", "2c", 0, 0.5, 0.25], ["Ru", "2d", 0, 0.5, 0.75], ["O", "4f", 0, 0.5, 0.5074], ["O", "8g", 0.2007, 0.215, 0.7346]], "relaxed_in": "r²SCAN", "starting_structure": "a calculated one from the Materials Project"}, "values": {"infrared_active_lines": 15, "strongest_line_cm-1": null, "as_calculated_for_the_unstable_structure": {"strongest_line_cm-1": 327, "its_intensity_km_per_mol": 2566, "total_intensity_km_per_mol": 10066, "highest_polar_longitudinal_frequency_cm-1": 706, "lines": [{"frequency_cm-1": -42, "symmetry": "E (⊥ c)", "relative_intensity": 12, "raman_active": true, "kinetic_energy": "O 75%, La 21%"}, {"frequency_cm-1": 127, "symmetry": "B (∥ c)", "relative_intensity": 8, "raman_active": true, "kinetic_energy": "La 69%, Ba 21%"}, {"frequency_cm-1": 128, "symmetry": "E (⊥ c)", "relative_intensity": 11, "raman_active": true, "kinetic_energy": "La 49%, O 32%, Ba 16%"}, {"frequency_cm-1": 155, "symmetry": "E (⊥ c)", "relative_intensity": 22, "raman_active": true, "kinetic_energy": "Ba 55%, O 22%, Ru 20%"}, {"frequency_cm-1": 166, "symmetry": "B (∥ c)", "relative_intensity": 13, "raman_active": true, "kinetic_energy": "Ba 52%, Ru 25%, O 19%"}, {"frequency_cm-1": 225, "symmetry": "A", "relative_intensity": null, "raman_active": true, "kinetic_energy": "O 100%"}, {"frequency_cm-1": 295, "symmetry": "E (⊥ c)", "relative_intensity": 7, "raman_active": true, "kinetic_energy": "O 98%"}, {"frequency_cm-1": 327, "symmetry": "E (⊥ c)", "relative_intensity": 100, "raman_active": true, "kinetic_energy": "Mg 49%, O 40%"}, {"frequency_cm-1": 327, "symmetry": "B (∥ c)", "relative_intensity": 57, "raman_active": true, "kinetic_energy": "Mg 71%, O 27%", "motion": "stretches Mg–O"}, {"frequency_cm-1": 329, "symmetry": "A", "relative_intensity": null, "raman_active": true, "kinetic_energy": "O 100%"}, {"frequency_cm-1": 365, "symmetry": "E (⊥ c)", "relative_intensity": 12, "raman_active": true, "kinetic_energy": "Mg 40%, Ru 32%, O 28%"}, {"frequency_cm-1": 366, "symmetry": "B (∥ c)", "relative_intensity": 14, "raman_active": true, "kinetic_energy": "O 44%, Ru 36%, Mg 19%"}, {"frequency_cm-1": 400, "symmetry": "B (∥ c)", "relative_intensity": 3, "raman_active": true, "kinetic_energy": "O 95%"}, {"frequency_cm-1": 402, "symmetry": "E (⊥ c)", "relative_intensity": 7, "raman_active": true, "kinetic_energy": "O 96%"}, {"frequency_cm-1": 539, "symmetry": "B (∥ c)", "relative_intensity": 0, "raman_active": true, "kinetic_energy": "O 100%", "motion": "stretches Ru–O and Mg–O"}, {"frequency_cm-1": 539, "symmetry": "A", "relative_intensity": null, "raman_active": true, "kinetic_energy": "O 100%", "motion": "stretches Ru–O and Mg–O"}, {"frequency_cm-1": 574, "symmetry": "E (⊥ c)", "relative_intensity": 87, "raman_active": true, "kinetic_energy": "O 91%", "motion": "stretches Ru–O"}, {"frequency_cm-1": 585, "symmetry": "B (∥ c)", "relative_intensity": 40, "raman_active": true, "kinetic_energy": "O 90%", "motion": "stretches Ru–O"}, {"frequency_cm-1": 728, "symmetry": "A", "relative_intensity": null, "raman_active": true, "kinetic_energy": "O 100%", "motion": "stretches Ru–O and Mg–O"}]}}, "ground_state": {"method": "r²SCAN", "program": "dft", "energy_above_hull_meV_per_atom": 14, "magnetic_order": "antiferromagnetic"}, "notes_on_the_results": {"notes": ["The second strongest line, at 574 cm⁻¹, is 87% as strong as the strongest, so a small error could make them change places. No line or strength counts as a value, since the structure is unstable.", "The Born charges, as means over directions and each element's atoms, are 2.73 for Ba, 4.39 for La, 2.97 for Mg, 5.10 for Ru and −2.53 for O. A line's dipole needn't follow from the mean Born charges, since their principal values run from −3.68 to −1.79 for O.", "The remaining notes are on the crystal's structure and ground state.", "Without a U, the gap in r²SCAN of a compound with moments on an open d shell can be several times too narrow.", "The ground state leaves out spin–orbit coupling, which is strong on Ru, and can change or remove the moments, and with them the order and any gap."]}, "run_times": {"this_property": ["r²SCAN finite-difference Γ-point phonons with their ground state (20 atoms, 96 k-points, spin-polarised): 7.2 min on 16 vCPUs (AMD EPYC).", "r²SCAN single point with Berry-phase polarisation, 31 runs (20 atoms, 245 k-points, spin-polarised): 24 to 82 s each on 16 vCPUs (AMD EPYC), summing to 31 min.", "HSE06 single point (20 atoms, 32 k-points, spin-polarised): 55 s on 16 vCPUs (AMD EPYC).", "HSE06 DFPT permittivity and Born charges with their ground state (20 atoms, 32 k-points, further k-points of its own for the field's response, spin-polarised): 5.0 min on 32 vCPUs (AMD EPYC).", "Together these used 13 vCPU-hours."]}}